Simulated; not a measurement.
{"formula": "Cu5SbCl12", "space_group": "C2/m", "property": "refractive index and optical absorption", "method": {"name": "r²SCAN+rVV10 by independent particles, moved to HSE06's gap, without excitons, local fields, phonons or spin–orbit coupling", "program": "dft"}, "notes": ["The remaining notes are on the crystal's structure and ground state.", "r²SCAN binds monovalent Cu in halides too weakly against divalent Cu and the metal, by 0.3 to 0.5 eV for each Cu atom in our tests against measurement. So it makes the real CuCl, CuBr and CuI unstable, and halides with less Cu too stable.", "The ground state's band edges weren't searched for again with spin–orbit coupling, so its gap with that may be too wide. The ground state's two gaps alone don't show whether spin–orbit coupling has inverted the bands.", "Without a U, the gap in r²SCAN+rVV10 of a compound with moments on an open d shell can be several times too narrow.", "r²SCAN+rVV10 can choose the wrong magnetic order, or give one to a crystal that really has none."], "caution": "Some of these results are doubtful; see the notes after them.", "structure": {"cell": {"a": 6.702, "b": 10.245, "c": 11.897, "beta": 104.04}, "sites": [["Cu", "2a", 0, 0, 0], ["Cu", "4g", 0, 0.333, 0], ["Cu", "4h", 0, 0.1728, 0.5], ["Sb", "2d", 0, 0.5, 0.5], ["Cl", "4i", 0.094, 0, 0.3884], ["Cl", "4i", 0.3329, 0, 0.8838], ["Cl", "8j", -0.093, 0.3165, 0.6312], ["Cl", "8j", 0.1684, 0.1661, 0.115]], "relaxed_in": "r²SCAN+rVV10", "starting_structure": "a calculated one from the Alexandria database"}, "values": {"refractive_index_at_589_nm": null, "onset_of_direct_absorption_at_1_per_μm_eV": null}, "ground_state": {"method": "r²SCAN+rVV10", "program": "dft", "energy_above_hull_meV_per_atom": 47, "magnetic_order": "antiferromagnetic", "kind_of_order_is_decided_in_this_method": false}, "notes_on_the_results": {"notes": ["The unshifted direct gap is under 0.15 eV. The dipoles grow as one over that gap, and a shift doesn't shrink them, so the absorption near the edge can be far too high. So none of the figures in these notes is given as a value.", "Optical spectrum by independent particles, in the DFT code with r²SCAN+rVV10, without excitons, local fields, phonons or spin–orbit coupling. Every transition is moved up by 0.45 eV, which makes the least direct gap 0.57 eV, as in HSE06. That is also its band gap.", "The transition across r²SCAN+rVV10's least direct gap is forbidden or nearly so: its Kane energy 2|p|²/m is under 0.01 eV. No transition at that point up to 3.0 eV higher has a mean Kane energy of 1 eV. But absorption is strong just above that gap, from transitions at other k-points, so this one doesn't describe the edge, which is given no Kane energy.", "Averaged over polarisations, absorption reaches 1 per μm (10⁴ cm⁻¹) at 0.57 eV, which is at the band gap of 0.57 eV, and 10 per μm at 0.57 eV. At 589 nm (2.10 eV) it is 4.6 per μm.", "The polarisations' onsets lie close together: their spread, from where one reaches 1 per μm to where all do, is 0.02 eV.", "Up to 8 eV, the mean ε₂ has 6 peaks, of which the lowest in energy and the most prominent are 9.4 at 0.6 eV, 2.0 at 1.8 eV, 3.7 at 3.7 eV and 5.2 at 4.6 eV.", "With the ions held, the mean permittivity is 7.92 in the static limit, for a long-wave index of 2.81 and a birefringence of 1.124. At 589 nm the mean refractive index is 1.98 (1.79 nearly perpendicular to the ac plane, 2.02 at 5° from c and 2.17 perpendicular to the bc plane), with a birefringence of 0.378. That photon's energy lies above the direct gap, so the index there is the real part of a complex one, and can change fast with the wavelength. The mean index rises by 0.2645 from 656 to 486 nm, for an Abbe number of 3.7, which doesn't count, since the crystal absorbs at or near those wavelengths.", "Sunlight (AM1.5G) offers 63.8 mA/cm² above the band gap of 0.57 eV, of which a film 500 nm thick on a mirror, with no reflection at its front, absorbs 47.0. With only the radiative loss of a perfect absorber with that gap, the film's efficiency would be 12.9%.", "The shift exceeds the gap that it corrects, so the strength of the absorption near the edge is uncertain. In a magnet one shift for all transitions is crude, and those within an ion's own shell, which colour many such crystals, are missing. Local fields would lower the index and the absorption most for light polarised perpendicular to its layers. If p, d or f levels of Sb form a band edge, spin–orbit coupling mixes them, which can brighten a weak or forbidden transition, though not one that parity forbids.", "The remaining notes are on the crystal's structure and ground state.", "The crystal's relaxation moved far from the starting structure.", "The magnetic order is undecided, since the lowest states are too close to rank with confidence."], "on_the_method": {"known_error": "Our tests don't cover a spectrum that fails its checks."}}, "run_times": {"this_property": ["HSE06 single point with band energies, 3 runs (36 atoms, 8 k-points, spin-polarised): from 14 min (bands at 5 k-points) to 18 min (bands at 7 k-points) on 32 vCPUs, summing to 47 min.", "PBEsol+U single point, 2 runs (36 atoms, 4 k-points, spin-polarised): 24 to 97 s each on 4 vCPUs.", "PBEsol+U search for the lowest filling of the orbitals (36 atoms, 4 k-points, spin-polarised, light settings): 59 s on 4 vCPUs (Intel Xeon).", "r²SCAN+rVV10 single point with independent-particle optics (36 atoms, 128 k-points, 148 empty bands, spin-polarised): 2.8 h on 32 vCPUs (AMD EPYC).", "r²SCAN+rVV10 single point with independent-particle optics (36 atoms, 128 k-points, 1 k-point for the optics, 44 empty bands, spin-polarised): 5.5 min on 16 vCPUs (Intel Xeon).", "Together these used 117 vCPU-hours."]}}